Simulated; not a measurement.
{"formula": "Mg2GeO4", "space_group": "Imma", "property": "point defect", "of": {"defect": "F on O's site", "site": ["O", "8h", 0, 0.0141, 0.2208]}, "method": {"name": "HSE06 supercell at one k-point, with the atoms held where r²SCAN left them after a search in PBEsol, and corrected for its size", "program": "VASP 6.6.1, with our DFT code for the band gap and the permittivities, and pydefect 0.10.1 for the correction"}, "notes": ["Charges from +1 to −1 were calculated, in a supercell of 84 atoms whose images lie 10.2 Å apart. There, at one mean-value k-point, away from Γ, VASP relaxed twelve defect structures with PBEsol, and then, with r²SCAN, the best at each charge that the defect held. A relaxation stops, often at its first step in the second functional, once it is predicted to gain under 4 meV more in the first or 8 meV in the second, and that gain is counted. One that runs out of steps may have up to 50 meV left. The size correction (after Kumagai and Oba) uses a static permittivity of 7.1 to 12.8 by axis. Of two sites it is on the one that is lowest at a charge of +1, by 0.33 eV in PBEsol. Its other charges were started only there, and on another site its levels may differ.", "Only the nearest neighbours are listed, so longer bonds may be left out.", "The remaining notes are on the crystal's structure and ground state.", "The gap in r²SCAN is typically 20 to 30% too narrow, by our tests."], "caution": "Some of these results are doubtful; see the notes after them.", "structure": {"cell": {"a": 5.891, "b": 5.871, "c": 8.355}, "sites": [["Mg", "4c", 0.25, 0.25, 0.25], ["Mg", "4e", 0, 0.25, 0.6396], ["Ge", "4a", 0, 0, 0], ["O", "8h", 0, 0.0141, 0.2208], ["O", "8i", 0.2221, 0.25, 0.0007]], "relaxed_in": "r²SCAN", "starting_structure": "a guess, made by putting other elements into another crystal's structure, and relaxing or resizing it with learned potentials"}, "values": {"host_band_gap_eV": 4.93, "stable_charges": null, "transition_levels": [{"charges": "+1/-1", "above_valence_band_eV": null, "below_conduction_band_eV": null}]}, "ground_state": {"method": "r²SCAN", "program": "our DFT code", "energy_above_hull_meV_per_atom": 52, "magnetic_order": "none"}, "notes_on_the_results": {"notes": ["VASP then ran HSE06 on three of the defect's structures and on the perfect cell, with the atoms held. Those are the states that were stable in r²SCAN or might become so, and the hybrid hasn't tested any other charge. The valence-band top is the perfect cell's highest level, moved by r²SCAN's step from its k-point to the true top, and the gap of 4.9 eV is HSE06's by our DFT code.", "As the Fermi level rises through the gap, the defect's charge seems to go from +1 to −1. (+1/−1) isn't settled: at a charge of 0, the study in r²SCAN, with self-interaction taken out, traps its electron, and the hybrid binds it less than that study does, and by under 0.6 eV if at all, on a structure from that study. Whatever that state's energy, the charges +1 and −1 cross 4.32 eV above the valence-band top and 0.61 eV below the conduction-band bottom, so the donor level is at least that deep. The charge of −1 may not be stable at all, since the state at a charge of 0 may lie lower.", "Counting from the valence-band top, the study from r²SCAN's energies, in the same gap, has (+1/0) at 3.76 eV; (0/−1) unsettled at 4.82 eV. That study's energy at a charge of 0 isn't plain r²SCAN's, whose self-interaction tends to spread a carrier. The trapped electron's energy is taken from its orbital, as calculated in the same structure without that carrier. Not all of that study's levels are settled.", "At a charge of +1, it has 3 Mg at 1.95 to 2.08 Å and 1 Ge at 2.24 Å, where O had 1 Ge at 1.85 Å and 3 Mg at 1.94 to 2.04 Å. At a charge of −1, it has 3 Mg at 1.88 to 2.05 Å, where O had 1 Ge at 1.85 Å and 3 Mg at 1.94 to 2.04 Å (of which 1 Ge is now 2.77 Å away), and lies 0.9 Å off the site.", "With self-interaction taken out, the study in r²SCAN traps an electron 1.16 eV from the conduction-band bottom, at a charge of 0. Methods can differ by half an eV or more on such a carrier, even on one structure.", "These further numbers aren't settled. A state at a charge of 0 isn't counted, since a carrier is bound less than in r²SCAN with its self-interaction taken out. If it is counted, then by HSE06's own states, at +1, 0 and −1, the metastable (+1/0) lies 0.38 eV below the conduction-band bottom.", "HSE06 often makes so wide a gap too narrow, by a few tenths of an eV or, in the widest, by over 2 eV, so levels may lie further from one edge or both than is given, and one just inside the true gap may be missed.", "The remaining notes are on the crystal's structure and ground state.", "The crystal lies 52 meV per atom above another structure of this formula, a measured one (COD 9010486) in space group Fd-3m."], "on_the_method": {"known_error": "Twenty donors' levels were 0.13 eV from measured ones on average, but the eight deeper than 0.1 eV were 0.3 off and the worst 1.2."}}, "run_times": {"this_property": ["Our DFT code, r²SCAN single point (14 atoms, 72 k-points): 4 s on 4 vCPUs (AMD EPYC).", "Our DFT code, HSE06 single point with band energies (14 atoms, 48 k-points, bands at 2 k-points): 36 s on 16 vCPUs (AMD EPYC).", "Our DFT code, r²SCAN single point with band energies (14 atoms, 5×5×5 k-mesh, bands at 4 k-points): 5 s on 4 vCPUs (AMD EPYC).", "Our DFT code, r²SCAN DFPT Γ-point phonons, permittivity and Born charges with their ground state (14 atoms, 72 k-points, further k-points of its own for the field's response): 20 s on 16 vCPUs (AMD EPYC).", "pydefect, finite-size charge corrections, 16 runs: 2 to 3 s each on 4 vCPUs, summing to 33 s.", "Its runs, timed or not, include those on the perfect crystal, and the semilocal search for the defect's structures."]}}